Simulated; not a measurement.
{"formula": "C3H11Br3InNSi", "space_group": "P2_1/c", "property": "relaxed structure and formation energy", "method": {"name": "r²SCAN+rVV10", "program": "dft", "known_error": "On molecular and organic crystals with hydrogen in our tests, none with a Hubbard U, it put 14 formation energies 0.1 eV per atom below their measured enthalpies, and made volumes 5% too small, on average. Its competing phases and elements may have used any of our builds. Put on one zero, their energies agreed within 0.13 meV per atom in nine of ten, but about one magnetic run in fifty ended in another state."}, "notes": ["The hull is built from a list of measured and predicted phases of these elements, in the same method. Most of those were relaxed by a learned potential and then loosely by DFT, which in a few left the potential's cell as it was.", "The formation energy leaves out zero-point energy, which matters with so much hydrogen, and in our tests those of compounds rich in N–H bonds lay 0.06 to 0.19 eV per atom below their measured enthalpies.", "The cohesive energy is relative to free atoms, and not to free molecules.", "An organic compound can lie far above the hull and still keep, since its bonds change only over high barriers.", "The groups are judged by their atoms' distances, and leave out bonds to metals.", "A label such as H1 counts that element's sites, in the structure's order.", "Our list of phases has no other structure of this formula, so none was compared.", "In a crystal of molecules, the gap in r²SCAN+rVV10 was typically 35 to 45% narrower than by G₀W₀ in our tests."], "structure": {"cell": {"a": 9.003, "b": 10.311, "c": 12.691, "beta": 106.68}, "sites": [["N", "4e", 0.1628, 0.244, 0.218], ["H", "4e", 0.0945, 0.2388, 0.138], ["H", "4e", 0.1641, 0.1513, 0.2478], ["H", "4e", 0.2624, 0.0537, 0.5691], ["H", "4e", 0.3046, -0.024, 0.6985], ["H", "4e", 0.3411, 0.1601, 0.0522], ["H", "4e", 0.4087, 0.063, 0.1704], ["H", "4e", 0.4573, 0.1275, 0.9094], ["H", "4e", 0.3979, 0.7134, 0.6303], ["H", "4e", 0.4564, 0.0216, 0.6438], ["H", "4e", 0.4572, 0.2006, 0.4084], ["H", "4e", 0.4639, 0.673, 0.3667], ["In", "4e", 0.023, 0.149, 0.8049], ["Si", "4e", 0.3601, 0.2118, 0.7188], ["C", "4e", 0.3435, 0.0509, 0.6517], ["C", "4e", 0.4171, 0.1592, 0.1364], ["C", "4e", 0.4788, 0.2128, 0.865], ["Br", "4e", 0.0232, 0.6858, 0.0632], ["Br", "4e", 0.165, 0.5476, 0.3969], ["Br", "4e", 0.2268, 0.5807, 0.8316]], "relaxed_in": "r²SCAN+rVV10", "before_relaxation": {"source": "a calculated one from the Materials Project", "space_group": "P2_1/c", "cell": {"a": 9.386, "b": 11.378, "c": 13.8, "beta": 105.36}, "sites": [["N", "4e", 0.1582, 0.2481, 0.2181], ["H", "4e", 0.0936, 0.2444, 0.1451], ["H", "4e", 0.1557, 0.164, 0.2456], ["H", "4e", 0.267, 0.0742, 0.5743], ["H", "4e", 0.2853, 0.0012, 0.6912], ["H", "4e", 0.3408, 0.165, 0.0646], ["H", "4e", 0.3985, 0.0801, 0.1761], ["H", "4e", 0.4198, 0.151, 0.8964], ["H", "4e", 0.4241, 0.6856, 0.6479], ["H", "4e", 0.4451, 0.0377, 0.6514], ["H", "4e", 0.4691, 0.1992, 0.3831], ["H", "4e", 0.4759, 0.6793, 0.3571], ["In", "4e", 0.026, 0.1459, 0.8017], ["Si", "4e", 0.349, 0.2138, 0.7163], ["C", "4e", 0.3343, 0.0682, 0.6525], ["C", "4e", 0.4079, 0.1666, 0.1429], ["C", "4e", 0.4623, 0.2127, 0.8495], ["Br", "4e", 0.0254, 0.7088, 0.0734], ["Br", "4e", 0.1656, 0.5324, 0.385], ["Br", "4e", 0.2045, 0.5794, 0.8283]]}}, "values": {"formation_energy_eV_per_atom": -0.453, "energy_above_hull_meV_per_atom": 51, "cohesive_energy_eV_per_atom": 3.73, "band_gap_eV": 3.92, "gap_is_direct": true, "least_direct_gap_eV": 3.92, "density_g_per_cm3": 2.61, "volume_Å3_per_atom": 14.11, "magnetic_order": "none", "covalent_groups_of_non_metals_per_formula_unit": {"C3H11NSi": 1}, "dimensions_of_bonding": 0, "is_polar": false, "nearest_neighbours_Å": {"N–H": 1.03, "H–C": 1.09, "N–Si": 1.83, "N–In": 2.19, "In–Br": 2.5}, "neighbours": {"N": "2 H at 1.03 Å (105° apart), 1 Si at 1.83 Å and 1 In at 2.19 Å (Si–N–In 125°)", "H1 and H2": "1 N at 1.03 Å, facing 1 Br at 2.59 to 2.61 Å (N–H···Br 157 to 169°)", "H3, H4, H5, H6, H7, H8, H9, H10 and H11": "1 C at 1.09 Å", "In": "1 N at 2.19 Å and 3 Br (2 at 2.50 and 1 at 2.51 Å) [InNBr₃ tetrahedron, angles 103 to 114°]", "Si": "1 N at 1.83 Å and 3 C (2 at 1.85 and 1 at 1.86 Å) [SiNC₃ tetrahedron, angles 104 to 114°]", "C1, C2 and C3": "3 H at 1.09 Å and 1 Si at 1.85 to 1.86 Å", "Br1, Br2 and Br3": "1 In at 2.50 to 2.51 Å"}, "shortest_distances_of_other_pairs_Å": {"In–Si": 3.57}, "lowest_mixture_of_other_formulas": [{"formula": "CH4", "space_group": "I-43m", "share_of_atoms": 0.688, "formation_energy_eV_per_atom": -0.258, "structure_is_from": "the Materials Project"}, {"formula": "InBr3", "space_group": "C2/m", "share_of_atoms": 0.2, "formation_energy_eV_per_atom": -1.007, "structure_is_from": "the Materials Project"}, {"formula": "Si3N4", "space_group": "P6_3/m", "share_of_atoms": 0.087, "formation_energy_eV_per_atom": -1.343, "structure_is_from": "the Materials Project"}, {"formula": "SiC", "space_group": "P6_3mc", "share_of_atoms": 0.025, "formation_energy_eV_per_atom": -0.324, "structure_is_from": "the Materials Project"}], "energy_above_that_mixture_meV_per_atom": 51}, "notes_on_the_results": {"notes": ["DFT reaches this structure both by itself and after a learned potential has taken the relaxation's first steps. No distortion of lower symmetry was looked for, except any that an order of spins or orbitals brings, so the crystal may be unstable against one.", "Through its 1 N and 3 Br, In shares a corner with 1 Si. Through its 1 N and 3 C, Si shares a corner with 1 In.", "The strongest bonds, judged by their lengths, form separate InSiC₃NH₁₁Br₃ groups, and the shortest contact between those is H–H at 2.36 Å. Between atoms other than H it is N–Br at 3.53 Å.", "The formation energy is relative to N₂ molecules, H₂ molecules, fcc In, diamond Si, graphite and solid Br₂.", "No moments survive from a start with parallel spins.", "The band gap is direct, at Γ. The valence bands are as high at the zone-boundary point k = (0.5, 0, 0), to within 0.01 eV. Here k is in the reciprocal axes of the conventional cell."]}, "run_times": {"relaxation_and_ground_state": ["The learned potential PET-MAD, first guess at the structure, which DFT may not use (80 atoms): 48 s on 4 vCPUs (AMD EPYC).", "r²SCAN+rVV10 single point, 2 runs (80 atoms, 12 k-points, spin-polarised): 29 to 35 s each on 16 vCPUs (Intel Xeon).", "r²SCAN+rVV10 relaxation, 4 runs (80 atoms): from 18 s (6 k-points, 2 steps) to 2.5 min (12 k-points, 11 steps) on 16 vCPUs (Intel Xeon), summing to 4.3 min.", "r²SCAN+rVV10 single point with band energies, 2 runs (80 atoms, 12 k-points): 27 s (bands at 11 k-points) and 36 s (bands at 38 k-points) on 16 vCPUs (Intel Xeon).", "Together these used 1.8 vCPU-hours."]}}